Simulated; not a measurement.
{"formula": "InZr3F15", "space_group": "R-3c", "property": "dielectric response", "method": {"name": "r²SCAN perturbation theory, at 0 K", "program": "dft", "known_error": "In our tests against measurements, in r²SCAN, electronic permittivities under 5, in transition metals' compounds, were typically 10% off (4 crystals), and static ones under 20 were 4% off (85, mostly measured at room temperature)."}, "notes": ["The indices and the reflectance, at normal incidence, hold well below the gap and above the vibrations, and the polarisability is by Clausius and Mossotti's relation.", "Tensors have x along a and y in the plane of a and b, and a Born tensor is that of the atom at its site's listed position, with a row for each direction of the field. An element's sites are numbered in the structure's order.", "The listed frequencies are harmonic, at Γ and transverse, with each degenerate set given once. Stability away from Γ wasn't calculated.", "The remaining notes are on the crystal's structure and ground state.", "The gap of a halide in r²SCAN is typically 25 to 35% too narrow, by our tests."], "values": {"static_permittivity": 9.63, "electronic_permittivity": 2.63, "ionic_permittivity": 7.0, "refractive_index": 1.62, "principal_refractive_indices": [1.621, 1.621, 1.621], "birefringence": 0.0, "reflectance_below_the_gap": 0.056, "electronic_polarisability_Å3_per_formula_unit": 19.8, "static_permittivity_tensor": [[9.84, 0, 0], [0, 9.84, 0], [0, 0, 9.21]], "electronic_permittivity_tensor": [[2.63, 0, 0], [0, 2.63, 0], [0, 0, 2.63]], "born_charges_e": [{"site": "In", "mean": 3.5, "tensor": [[3.59, 0, 0], [0, 3.59, 0], [0, 0, 3.31]]}, {"site": "Zr", "mean": 5.3, "tensor": [[5.39, 0, 0], [0, 5.17, -0.19], [0, -0.12, 5.35]]}, {"site": "F1", "mean": -1.35, "tensor": [[-0.69, 0, 0], [0, -1.14, -0.87], [0, -0.87, -2.23]]}, {"site": "F2", "mean": -1.35, "tensor": [[-1.47, 0.84, 0.6], [0.81, -1.42, -0.54], [0.59, -0.56, -1.15]]}, {"site": "F3", "mean": -1.21, "tensor": [[-0.85, -0.33, 0.14], [-0.33, -1.82, 0.57], [0.14, 0.56, -0.96]]}], "infrared_active_frequencies_cm-1": [71, 75, 132, 141, 156, 192, 196, 199, 210, 231, 238, 244, 249, 255, 261, 306, 322, 331, 348, 369, 408, 427, 442, 444, 450, 482, 489, 600], "permittivity_that_each_adds": [0.02, 0.0, 0.34, 0.16, 0.19, 0.01, 0.03, 0.21, 0.01, 2.71, 0.06, 1.4, 0.05, 0.01, 0.04, 0.06, 0.04, 0.1, 0.06, 0.0, 0.07, 0.0, 0.04, 0.3, 0.43, 0.5, 0.17, 0.0], "other_optical_frequencies_cm-1": [61, 65, 78, 101, 114, 118, 118, 124, 150, 187, 191, 202, 204, 207, 218, 222, 223, 224, 231, 246, 247, 255, 283, 299, 308, 310, 319, 327, 351, 356, 374, 374, 383, 393, 408, 419, 422, 431, 434, 460, 480, 491, 524, 583, 625, 635], "highest_polar_longitudinal_frequency_cm-1": 632}, "structure": {"cell": {"a": 12.125, "c": 11.135}, "sites": [["In", "6a", 0, 0, 0.25], ["Zr", "18e", 0.4304, 0, 0.25], ["F", "18e", 0.7119, 0, 0.25], ["F", "36f", 0.0513, 0.4753, 0.6236], ["F", "36f", 0.0761, 0.1593, 0.1393]], "relaxed_in": "r²SCAN", "starting_structure": "a calculated one from the Materials Project"}, "ground_state": {"method": "r²SCAN", "program": "dft", "energy_above_hull_meV_per_atom": 0, "magnetic_order": "none"}, "notes_on_the_results": {"notes": ["Of the 7.00 that the ions add to the mean permittivity, 2.71 comes from the vibration at 231 cm⁻¹ (kinetic energy 61% F and 39% Zr) and 1.40 from that at 244 cm⁻¹ (65% F, 23% Zr and 12% In). The lowest vibration that adds 0.1 or more is at 132 cm⁻¹ (48% F, 35% In and 18% Zr), and adds 0.34. The polar vibrations' mean frequency, weighted by what each adds and taken over inverse squares, is 233 cm⁻¹.", "The lowest optical vibration's kinetic energy is 40% In, 36% F and 25% Zr, and the highest one's 97% F.", "The structure's symmetry forbids piezoelectricity."]}, "run_times": {"this_property": ["r²SCAN DFPT Γ-point phonons, permittivity and Born charges with their ground state (38 atoms, 3×3×3 k-mesh, further k-points of its own for the field's response): 83 s on 16 vCPUs (Intel Xeon)."]}}